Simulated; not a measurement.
{"formula": "CdZn3S4", "space_group": "P-43m", "property": "point defect", "of": {"defect": "Cr on Zn's site"}, "method": {"name": "r²SCAN supercell at one k-point, searched from several starting structures in PBEsol, corrected for its size, and set against HSE06's band edges", "program": "VASP 6.6.1, with our DFT code for the band edges and the permittivity, and pydefect 0.10.1 for the correction", "known_error": "Twenty-nine levels of Ti to Cu, nearly all in tetrahedral semiconductors, were 0.2 eV from measured ones on average, but both in gaps of over 3.5 eV were 0.8 too high; formation energies were 0.5 eV off for Schottky and Frenkel pairs, nearly all in halides, and a like calculation of neutral oxygen vacancies was 0.8 eV off."}, "notes": ["The remaining notes are on the crystal's structure and ground state.", "The gap in r²SCAN is typically 20 to 30% too narrow, by our tests."], "caution": "Some of these results are doubtful; see the notes after them.", "structure": {"cell": {"a": 5.511}, "sites": [["Cd", "1a", 0, 0, 0], ["Zn", "3c", 0, 0.5, 0.5], ["S", "4e", 0.2625, 0.2625, 0.2625]], "relaxed_in": "r²SCAN", "starting_structure": "a calculated one from the Materials Project"}, "values": {"host_band_gap_eV": 2.94, "stable_charges": [2, 1, 0, -1], "further_charges_may_be_stable": true, "transition_levels": [{"charges": "+2/+1", "above_valence_band_eV": 0.19, "below_conduction_band_eV": 2.75}, {"charges": "+1/0", "above_valence_band_eV": 1.15, "below_conduction_band_eV": 1.79}, {"charges": "0/-1", "above_valence_band_eV": 2.58, "below_conduction_band_eV": 0.36}], "formation_energy_with_fermi_level_at_valence_band_top_eV": {"+2": -0.48, "+1": -0.29, "0": 0.86, "-1": 3.44}, "formation_energy_with_fermi_level_in_mid_gap_eV": 0.86, "growth_for_these_energies": {"favours_the_defect": "most", "chemical_potentials_from_elements_at_0_K_eV": {"Cr": -0.34, "Zn": -0.34}, "in_equilibrium_with": ["the phases into which the crystal would decompose, in its place", "elemental Cd", "solid CdS from the Materials Project", "solid ZnS from the Materials Project", "solid ZnCr₂S₄ from the Materials Project"]}, "unpaired_electrons": {"+2": 2, "+1": 3, "0": 4, "-1": 5}, "capture_of_a_carrier": {"charge_before": 1, "captures": "electron", "zero_phonon_line_eV": 1.79, "relaxation_energy_eV": 0.41, "mean_phonon_energy_meV": 34, "huang_rhys_factor": 12.0, "classical_barrier_to_nonradiative_capture_eV": 1.18, "emission_peak_if_radiative_eV": 1.38, "emission_width_at_300_K_eV": 0.36}}, "ground_state": {"method": "r²SCAN", "program": "our DFT code", "energy_above_hull_meV_per_atom": 18, "magnetic_order": "none"}, "notes_on_the_results": {"notes": ["Charges from +4 to −2 were calculated, in a supercell of 48 atoms whose images lie 9.5 Å apart. There, at one mean-value k-point, away from Γ, VASP relaxed 36 defect structures with PBEsol, and then, with r²SCAN, the best at each charge that the defect held. A relaxation stops, often at its first step in the second functional, once it is predicted to gain under 4 meV more in the first or 8 meV in the second, and that gain is counted. One that runs out of steps may have up to 50 meV left. The size correction (after Kumagai and Oba) uses a static permittivity of 8.8.", "Aligned by the mean electrostatic potential, HSE06's valence-band top lies 0.44 eV below r²SCAN's, and its conduction-band bottom 0.20 eV above r²SCAN's, whose gap is 2.30 eV with the supercell's settings. Unless it is said below, a deep level stays put while those edges move, so its depth changes by that edge's shift.", "At a charge of +2, with two unpaired electrons and 86% of the atoms' spin on one Cr, it has 4 S at 2.23 Å, where Zn had 4 S at 2.35 Å. At a charge of +1, with three unpaired electrons and 91% of the atoms' spin on one Cr, it has 4 S at 2.32 Å, where Zn had 4 S at 2.35 Å. At a charge of 0, with four unpaired electrons and 95% of the atoms' spin on one Cr, it has 4 S at 2.40 Å, where Zn had 4 S at 2.35 Å. At a charge of −1, with five unpaired electrons and 94% of the atoms' spin on one Cr, it has 4 S at 2.45 Å, where Zn had 4 S at 2.35 Å.", "These energies put the crystal 18 meV per atom above its competing phases of other formulas, which is within the functional's error, so it is taken as level with them, which narrows the chemical potentials' range or fixes them.", "At a charge of +1 the defect can capture an electron from the conduction-band bottom, which frees 1.79 eV. The atoms then move, by 2.6 amu^½ Å in mass-weighted distance, and give 0.41 eV to phonons, so the emission peaks at 1.38 eV. Of that relaxation, 0.13 eV is the correction for the cell's size, mostly for the ions' polarisation beyond it. The motion and its forces are only those within the cell. By the forces that set off that motion, the phonons' mean energy is 34 meV, and so the Huang–Rhys factor is 12. That makes the band 0.28 eV wide at half its height in the cold, and 0.36 eV at 300 K. The two states' parabolas cross 1.2 eV up, which is the classical barrier to capture without light. Any error in HSE06's gap passes into these energies. Stiff modes rule the phonons' mean energy, so the Huang–Rhys factor is a lower bound. This isn't the light of a transition within Cr's own d or f shells, which wasn't calculated. In our tests in GaN, this method's emission peaks were 0.15 to 0.9 eV too low.", "Where Cr has a partly filled d or f shell, its levels are less sure, since r²SCAN misplaces such a shell. At a charge of +3 a state with three unpaired electrons lay lowest in PBEsol, but had some of its charge in a band. So the one that was kept, with one unpaired electron, may be an excited state, and that charge more stable than it seems. That near the valence-band top, and at so high a charge, (+2/+1) may not lie in the gap at all, given the error of the correction for the cell's size.", "With the Fermi level at the valence-band top, the formation energy is 1.51 eV at a charge of +4, 0.58 eV at +3 and 10.52 eV at −2. By these runs those charges are never stable, and in a larger cell the defect may not keep them.", "With the Fermi level less than 0.29 eV above the valence-band top its energy is below zero, so it would form until it had pushed the Fermi level back.", "The level (+2/+1) lies inside r²SCAN's own valence band, and would leave the gap if it moved with that edge to HSE06's. Only the nearest neighbours are listed, so longer bonds may be left out. HSE06 often makes so wide a gap too narrow, by a few tenths of an eV or, in the widest, by over 2 eV, so levels may lie further from one edge or both than is given, and one just inside the true gap may be missed. The edges' error also passes into the formation energies of charged states, and of those with a shallow or localised carrier."]}, "run_times": {"this_property": ["Our DFT code, r²SCAN single point (8 atoms, 54 k-points): 9 s on 4 vCPUs (Intel Xeon).", "Our DFT code, HSE06 single point with band energies (8 atoms, 54 k-points, bands at 1 k-point): 18 s on 16 vCPUs (AMD EPYC).", "Our DFT code, r²SCAN single point with band energies (8 atoms, 108 k-points, bands at 4 k-points): 9 s on 4 vCPUs (AMD EPYC).", "Our DFT code, r²SCAN DFPT Γ-point phonons, permittivity and Born charges with their ground state (8 atoms, 5×5×5 k-mesh, further k-points of its own for the field's response): 16 s on 16 vCPUs (AMD EPYC).", "pydefect, finite-size charge corrections, 40 runs: 2 to 4 s each on 4 vCPUs (AMD EPYC), summing to 1.8 min.", "Its runs, timed or not, include those on the perfect crystal, and any on an element, but not those behind its hull of competing phases."]}}